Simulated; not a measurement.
{"formula": "ScZn2Si", "space_group": "P4/mmm", "property": "relaxed structure and formation energy", "method": {"name": "r²SCAN", "program": "dft", "known_error": "On alloys and other crystals with few anions or none in our tests, it missed measured formation enthalpies by 0.05 eV per atom and volumes by 1.5% on average. Its competing phases and elements may have used any of our builds. Put on one zero, their energies agreed within 0.13 meV per atom in nine of ten, but about one magnetic run in fifty ended in another state."}, "notes": ["A learned potential took the relaxation's first steps, and DFT finished it. No distortion of lower symmetry was looked for, except any that an order of spins or orbitals brings, so the crystal may be unstable against one.", "The hull is built from a list of measured and predicted phases of these elements, in the same method. Most of those were relaxed by a learned potential and then loosely by DFT, which in a few left the potential's cell as it was.", "In our tests the cohesive energies of 22 transition metals missed by 0.4 eV per atom on average, and a compound carries its elements' errors in proportion.", "The states at the Fermi level are averaged over about 0.1 eV.", "The formation energy is relative to hcp Sc (ferromagnetic in r²SCAN, unlike the real metal; the moments lower that metal by about 40 meV per Sc atom), hcp Zn and diamond Si.", "Our list of phases has no other structure of this formula, so none was compared."], "structure": {"cell": {"a": 3.899, "c": 4.122}, "sites": [["Sc", "1a", 0, 0, 0], ["Zn", "2e", 0, 0.5, 0.5], ["Si", "1c", 0.5, 0.5, 0]], "relaxed_in": "r²SCAN", "before_relaxation": {"source": "a calculated one from the Alexandria database", "space_group": "P4/mmm", "cell": {"a": 3.916, "c": 4.189}, "sites": [["Sc", "1a", 0, 0, 0], ["Zn", "2e", 0, 0.5, 0.5], ["Si", "1c", 0.5, 0.5, 0]]}}, "values": {"formation_energy_eV_per_atom": -0.399, "energy_above_hull_meV_per_atom": 60, "cohesive_energy_eV_per_atom": 3.31, "band_gap_eV": 0.0, "states_at_fermi_level_per_eV_per_atom": 0.25, "unenhanced_sommerfeld_coefficient_mJ_per_K2_per_mol_of_atoms": 0.58, "density_g_per_cm3": 5.4, "volume_Å3_per_atom": 15.67, "magnetic_order": "none", "dimensions_of_bonding": 3, "is_polar": false, "nearest_neighbours_Å": {"Sc–Si": 2.76, "Zn–Zn": 2.76}, "neighbours": {"Sc": "4 Si at 2.76 Å and 8 Zn at 2.84 Å [cuboctahedron]", "Zn": "4 Zn at 2.76 Å, 4 Sc at 2.84 Å and 4 Si at 2.84 Å [cuboctahedron]", "Si": "4 Sc at 2.76 Å and 8 Zn at 2.84 Å [cuboctahedron]"}, "shortest_distances_of_other_pairs_Å": {"Sc–Sc": 3.9, "Si–Si": 3.9}, "lowest_mixture_of_other_formulas": [{"formula": "Sc3Zn4Si2", "space_group": "P-62m", "share_of_atoms": 0.703, "formation_energy_eV_per_atom": -0.606, "structure_is_by_analogy": true}, {"formula": "ScZn12", "space_group": "I4/mmm", "share_of_atoms": 0.203, "formation_energy_eV_per_atom": -0.163, "structure_is_from": "the Materials Project"}, {"formula": "Si", "share_of_atoms": 0.094}], "energy_above_that_mixture_meV_per_atom": 60}, "notes_on_the_results": {"notes": ["The relaxed crystal is itself among the listed phases, one from Alexandria.", "No lower state came from starting with parallel spins."]}, "run_times": {"relaxation_and_ground_state": ["The learned potential PET-MAD, first guess at the structure, which DFT may not use (4 atoms): 10 s on 4 vCPUs (Intel Xeon).", "r²SCAN single point, 4 runs (4 atoms): from 6 s (128 k-points, spin-polarised) to 8 s (490 k-points, spin-polarised, light settings) on 4 vCPUs (AMD EPYC), summing to 27 s.", "r²SCAN relaxation (4 atoms, 588 k-points, 5 steps): 11 s on 4 vCPUs (AMD EPYC).", "r²SCAN relaxation (4 atoms, 3,168 k-points, 4 steps): 10 s on 16 vCPUs (AMD EPYC).", "r²SCAN single point with band energies (4 atoms, 686 k-points, bands at 307 k-points): 11 s on 4 vCPUs (AMD EPYC).", "Together these used 6.6 vCPU-minutes."]}}